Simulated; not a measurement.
{"formula": "La5InSe4", "space_group": "I4/m", "property": "relaxed structure and formation energy", "method": {"name": "r²SCAN+rVV10", "program": "dft"}, "notes": ["A learned potential took the relaxation's first steps, and DFT finished it. No distortion of lower symmetry was looked for, except any that an order of spins or orbitals brings, so the crystal may be unstable against one.", "The hull is built from a list of measured and predicted phases of these elements, in the same method. Most of those were relaxed by a learned potential and then loosely by DFT, which in a few left the potential's cell as it was.", "The states at the Fermi level are averaged over about 0.1 eV.", "A label such as La1 counts that element's sites, in the structure's order.", "The formation energy is relative to double hcp La, fcc In and trigonal Se.", "Our list of phases has no other structure of this formula, so none was compared."], "structure": {"cell": {"a": 9.79, "c": 6.171}, "sites": [["La", "2a", 0, 0, 0], ["La", "8h", 0.1936, 0.3978, 0], ["In", "2b", 0, 0, 0.5], ["Se", "8h", 0.1025, 0.6994, 0]], "relaxed_in": "r²SCAN+rVV10", "before_relaxation": {"source": "a calculated one from the Alexandria database", "space_group": "I4/m", "cell": {"a": 9.821, "c": 6.19}, "sites": [["La", "2a", 0, 0, 0], ["La", "8h", 0.192, 0.3975, 0], ["In", "2b", 0, 0, 0.5], ["Se", "8h", 0.103, 0.6997, 0]]}}, "values": {"formation_energy_eV_per_atom": -1.926, "energy_above_hull_meV_per_atom": 26, "cohesive_energy_eV_per_atom": 5.39, "band_gap_eV": 0.0, "states_at_fermi_level_per_eV_per_atom": 0.42, "unenhanced_sommerfeld_coefficient_mJ_per_K2_per_mol_of_atoms": 0.99, "density_g_per_cm3": 6.32, "volume_Å3_per_atom": 29.57, "magnetic_order": "none", "dimensions_of_bonding": 3, "is_polar": false, "nearest_neighbours_Å": {"La–Se": 3.05, "La–In": 3.09}, "neighbours": {"La1": "2 In at 3.09 Å and 4 Se at 3.11 Å", "La2": "5 Se at 3.05 to 3.09 Å and 1 In at 3.16 Å", "In": "6 La (2 at 3.09 and 4 at 3.16 Å) [octahedron]", "Se": "6 La at 3.05 to 3.11 Å"}, "lowest_mixture_of_other_formulas": [{"formula": "LaSe", "space_group": "Fm-3m", "share_of_atoms": 0.8, "formation_energy_eV_per_atom": -2.274, "structure_is_from": "the Materials Project"}, {"formula": "LaIn", "space_group": "I4/mmm", "share_of_atoms": 0.2, "formation_energy_eV_per_atom": -0.664, "structure_is_from": "our own calculations"}], "energy_above_that_mixture_meV_per_atom": 26}, "notes_on_the_results": {"notes": ["Through its 4 Se, La1 shares edges with 4 La, and corners with 12 La (La–Se–La 91 to 178°). Through its 5 Se, La2 shares edges with 8 La, and corners with 9 La (La–Se–La 91 to 178°). That count leaves out In.", "The relaxed crystal is itself among the listed phases, one from Alexandria.", "No lower state came from starting with parallel spins."], "on_the_method": {"known_error": "On compounds with a large volume per atom in our tests, it missed measured formation enthalpies by 0.06 eV per atom and volumes by 1.7% on average. Its competing phases and elements may have used any of our builds. Put on one zero, their energies agreed within 0.13 meV per atom in nine of ten, but about one magnetic run in fifty ended in another state."}}, "run_times": {"relaxation_and_ground_state": ["The learned potential PET-MAD, first guess at the structure, which DFT may not use (10 atoms): 9 s on 4 vCPUs (Intel Xeon).", "r²SCAN+rVV10 single point, 5 runs (10 atoms): from 11 s (108 k-points, light settings) to 25 s (32 k-points, spin-polarised) on 4 vCPUs, summing to 85 s.", "r²SCAN+rVV10 relaxation (10 atoms, 160 k-points, 5 steps): 62 s on 4 vCPUs (Intel Xeon Platinum 8259CL).", "r²SCAN+rVV10 single point with band energies (10 atoms, 160 k-points, bands at 112 k-points): 49 s on 4 vCPUs (Intel Xeon 6975P-C).", "Together these used 14 vCPU-minutes."]}}